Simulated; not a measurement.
{"formula": "Tl2AlF5", "space_group": "Cmcm", "property": "large polarons", "method": {"name": "r²SCAN, by Fröhlich's model and Feynman's solution of it, from the band masses, the Born charges and the vibrations at Γ", "program": "dft", "known_error": "In our tests on six simple semiconductors and halides, the electrons' coupling lay within 20% of the value that follows from measurements in five (listed by Devreese, arXiv:cond-mat/0004497) and was half of it in CuCl (whose measured phonon we took from memory), and holes, edges of d or f bands and compounds of Pb, Bi or Po weren't tested."}, "notes": ["Spin–orbit coupling is left out. Where an edge is made of the levels of Tl, other than s levels, it can change that carrier's mass severalfold, and the other values change with the mass.", "Masses are in electron masses, at the polar phonons' energy from each band edge, and α is the Fröhlich coupling. The model leaves out short-range forces, which can trap a carrier whatever its α.", "The remaining notes are on the crystal's structure and ground state.", "Without spin–orbit coupling, the gap in r²SCAN of a halide of Tl or Pb is typically about 10% too narrow.", "With spin–orbit coupling a gap in r²SCAN is usually too narrow, so it needn't be nearer the real one than the gap without."], "caution": "Some of these results are doubtful; see the notes after them.", "structure": {"cell": {"a": 8.831, "b": 8.831, "c": 7.456}, "sites": [["Tl", "8g", 0.2494, 0.252, 0.25], ["Al", "4a", 0, 0, 0], ["F", "4c", 0, 0.0042, 0.25], ["F", "8e", 0.203, 0, 0], ["F", "8f", 0, 0.203, 0.5048]], "relaxed_in": "r²SCAN", "starting_structure": "a measured one from the Crystallography Open Database"}, "values": {"electron_frohlich_coupling": 6.47, "electron_polaron_binding_meV": null, "electron_polaron_mass_m_e": null, "hole_frohlich_coupling": 8.1, "hole_polaron_binding_meV": null, "hole_polaron_mass_m_e": null, "mean_longitudinal_polar_phonon_meV": 28}, "ground_state": {"method": "r²SCAN", "program": "dft", "energy_above_hull_meV_per_atom": 12, "magnetic_order": "none"}, "notes_on_the_results": {"notes": ["ε∞ is 2.64 and ε₀ is 19.6, and 1/ε∞ − 1/ε₀, as a mean over directions, is 0.323. The longitudinal polar modes that screen most lie between 16 and 79 meV. One mean stands for them only roughly.", "Electrons: the conductivity mass is 0.73, and α uses ⟨√m⟩² = 0.74. Summed over the polar modes, α is 6.47, and with a mean phonon of 28 meV the length √(ħ/2mω) is 13.5 Å. The polaron is bound by 207 meV, and its mass is 7.7. The polaron's binding and mass count as no value, since so strongly coupled a carrier may well trap itself and hop, which a large polaron's model doesn't describe.", "Holes: the conductivity mass is 0.97, and α uses ⟨√m⟩² = 1.2. Summed over the polar modes, α is 8.10, and with a mean phonon of 28 meV the length √(ħ/2mω) is 10.7 Å. The polaron is bound by 278 meV, and its mass is 130. With the band's anisotropy, the coupling is taken to add to the polaron's mass as α = 10.34 would in a round band. By direction and band, the masses run from about 0.44 to 2.3 or more, so one mass stands for them only roughly. The polaron's binding and mass count as no value, since so strongly coupled a carrier may well trap itself and hop, which a large polaron's model doesn't describe.", "The lowest vibration at Γ, at 0 cm⁻¹, is too near zero to tell whether the crystal would distort.", "The remaining notes are on the crystal's structure and ground state.", "The crystal's relaxation moved far from the starting structure.", "Its volume ends 6% smaller and its cell's b ends 12% shorter than in the measured structure from which it began, which is beyond the usual error.", "The crystal's structure is within 0.1 Å of space group P4/mmm."]}, "run_times": {"this_property": ["r²SCAN DFPT Γ-point phonons, permittivity and Born charges with their ground state (16 atoms, 32 k-points, further k-points of its own for the field's response): 32 s on 16 vCPUs (AMD EPYC).", "r²SCAN single point with band energies, 2 runs (16 atoms, 32 k-points, bands at 56 k-points): 8 to 9 s each on 16 vCPUs (AMD EPYC).", "Together these used 13 vCPU-minutes."]}}